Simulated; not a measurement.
{"formula": "Ni3IrSi2", "space_group": "Pmc2_1", "property": "electric field gradients and quadrupole couplings", "method": {"name": "r²SCAN", "program": "our DFT code", "known_error": "These runs use's own PAW data, which differ from the ground state's."}, "notes": ["The gradients are for atoms at rest. Vzz is the tensor's principal value of largest size. A coupling is the size of eQVzz/h, for the isotope's tabulated quadrupole moment Q (Stone, IAEA, INDC(NDS)-0833, 2021). A site's number counts its element's sites in the structure's order.", "Spin–orbit coupling is left out, which can move the gradients at and beside Ir. In our tests it moved some heavy elements' by next to nothing, and Bi's in Bi₂Se₃ by over half."], "caution": "Some of these results are doubtful; see the notes after them.", "structure": {"cell": {"a": 3.64, "b": 6.907, "c": 5.519}, "sites": [["Ni", "2a", 0, 0.0705, 0], ["Ni", "2a", 0, 0.3009, 0.3968], ["Ni", "2b", 0.5, 0.1877, 0.6908], ["Ir", "2b", 0.5, 0.4262, 0.0794], ["Si", "2a", 0, 0.3742, 0.7948], ["Si", "2b", 0.5, 0.119, 0.29]], "relaxed_in": "r²SCAN", "starting_structure": "a calculated one from the Alexandria database"}, "values": {"sites": {"Ni1": {"Vzz_1e21_V_per_m2": -2.25, "asymmetry": 0.37, "isotope": "61Ni", "quadrupole_coupling_size_MHz": 8.83, "highest_NQR_line_MHz": 4.51}, "Ni2": {"Vzz_1e21_V_per_m2": 0.61, "asymmetry": 0.11, "isotope": "61Ni", "quadrupole_coupling_size_MHz": 2.38, "highest_NQR_line_MHz": 1.19}, "Ni3": {"Vzz_1e21_V_per_m2": -0.96, "asymmetry": 0.43, "isotope": "61Ni", "quadrupole_coupling_size_MHz": 3.74, "highest_NQR_line_MHz": 1.93}, "Ir": {"Vzz_1e21_V_per_m2": 1.74, "asymmetry": 0.95, "Vzz_axis": "along a", "isotope": "191Ir", "quadrupole_coupling_size_MHz": 34.3, "highest_NQR_line_MHz": 19.5}, "Si1": {"Vzz_1e21_V_per_m2": 1.68, "asymmetry": 0.31}, "Si2": {"Vzz_1e21_V_per_m2": -2.02, "asymmetry": 0.66}}}, "ground_state": {"method": "r²SCAN", "program": "our DFT code", "energy_above_hull_meV_per_atom": 0, "magnetic_order": "none"}, "notes_on_the_results": {"notes": ["At Ir, a coarser mesh of k-points changes the gradient by 5%.", "By Löwdin's projections in our DFT code, Ir's d orbitals hold 8.18 electrons, and dxy + dx²−y² − (dxz + dyz)/2 − dz² is −0.05, with z along the axis of Vzz. These counts move charge from anions to cations, so they compare only between sites with like neighbours, and to about 0.03 electron. A positive imbalance makes Vzz more positive, but uneven p orbitals, which aren't counted, often outweigh it.", "The gradient at Ir is less sure than the known error says.", "The gradient at Ni1, Ni2 and Ni3 is less sure than the known error says. In our repeats of gradients over 0.3 × 10²¹ V/m² that passed our other checks, our DFT code's and VASP's sizes differed by over a quarter at 17 of 48 sites of Ni, against 4% of the sites of most other elements.", "At Ni1, Ni2, Ni3, Si1 and Si2, a coarser mesh of k-points may change the gradient by up to a quarter, or by 0.04 × 10²¹ V/m² where it is small.", "Where the asymmetry is near 1, Vzz's sign and axis say little."]}, "run_times": {"this_property": ["Our DFT code, r²SCAN single point with electric field gradients (12 atoms, 1,344 k-points): 77 s on 4 vCPUs (Intel Xeon).", "Our DFT code, r²SCAN single point with electric field gradients on a coarser k-mesh as a check (12 atoms, 660 k-points): 92 s on 4 vCPUs (Intel Xeon).", "Our DFT code, r²SCAN single point (12 atoms, 660 k-points): 86 s on 4 vCPUs (AMD EPYC).", "Together these used 17 vCPU-minutes."]}}